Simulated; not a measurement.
{"formula": "SrCu", "space_group": "Pnma", "property": "optical response and colour of a metal", "method": {"name": "r²SCAN", "program": "dft", "known_error": "In our tests on 21 metals, its reflectance near 633 nm missed the measured one by 4 percentage points in the median, but by 19 to 28 in copper, TiN and AuAl₂, and in an earlier test by 38 in VN."}, "notes": ["The spectrum is that of independent particles, without local fields or spin–orbit coupling. The free electrons' damping isn't calculated, but taken as 0.1 eV. The transitions between bands are smeared by 0.1 eV, and their lifetimes, which would smooth peaks and dips, are left out.", "A reflectance is a flat surface's at normal incidence, and the colour is that of its mirror reflection in daylight. They and ε are means over polarisations. The film is free-standing and has that mean ε, and the sunlight is AM1.5G. The sphere is far smaller than the wavelength, and a value for a range is a mean over photon energy.", "r²SCAN puts the filled d bands of Cu too high, so any transitions from them begin too low, in a true metal by some tenths of an eV.", "The lowest plasmon is taken as the first energy at which ε₁ rises through zero with an ε₂ under 2, or under 5 if that zero is sharp. The strongest peak of energy loss can lie far higher."], "caution": "The crystal's structure or ground state is in some doubt; see the notes after the results.", "values": {"unscreened_plasma_energy_of_free_electrons_eV": 3.74, "least_unscreened_plasma_energy_over_polarisations_eV": 3.15, "polarisation_of_plasmon_and_onset": "along b", "lowest_plasmon_eV": 6.09, "interband_onset_eV": null, "reflectance_percent": {"450 nm": 47, "550 nm": 62, "633 nm": 67, "650 nm": 67}, "permittivity_at_633_nm": {"ε1": -9.4, "ε2": 9.5}, "interband_ε2": {"0.5 eV": 38, "0.75 eV": 59, "1 eV": 30, "1.25 eV": 22, "1.5 eV": 17, "2 eV": 8.7, "3 eV": 5.2, "5 eV": 2.0}, "plasmonic_quality_−ε1/ε2_at_633_nm": 0.98, "colour_CIELAB": {"L*": 83, "a*": -1, "b*": 13, "C*": 13}, "sunlight_absorbed_by_an_opaque_piece_percent": 36, "daylight_through_a_10_nm_film_percent": 47, "width_of_hyperbolic_range_eV": 0.0, "absorption_of_a_small_sphere_in_water_um2_per_um3": {"400 to 700 nm": 38, "700 to 1350 nm": 6.1}, "mean_interband_ε2_from_800_to_2500_nm": 34}, "structure": {"cell": {"a": 8.268, "b": 4.383, "c": 6.241}, "sites": [["Sr", "4c", 0.1812, 0.25, 0.1306], ["Cu", "4c", 0.0257, 0.25, 0.587]], "relaxed_in": "r²SCAN", "starting_structure": "a calculated one from the Alexandria database"}, "ground_state": {"method": "r²SCAN", "program": "dft", "energy_above_hull_meV_per_atom": 40, "magnetic_order": "none"}, "notes_on_the_results": {"notes": ["The free electrons' plasma energy is 3.74 eV (3.8 along a, 4.2 along b and 3.1 along c). The plasmon is given for light polarised along b, where the crystal conducts best. That polarisation's ε₁ first rises through zero at 0.49 eV, but with an ε₂ of 70 that is too damped to count as a plasmon. The lowest zero that is sharp, or has little loss, is the plasmon at 6.09 eV. By axis, the lowest plasmons are: 6.86 eV (a zero at 3.14 eV is too damped) along a, 6.09 eV (a zero at 0.49 eV is too damped) along b and 6.54 eV (a zero at 0.49 eV is too damped) along c.", "Up to 8 eV, the mean ε₂ of the transitions between bands has a local peak of 60 at 0.7 eV. For light polarised along b, the ε₂ of the transitions between bands is already over 1 at 0.3 eV, the lowest energy that is looked at, so no onset is given. A clear window, in which it stays under 1 just above the plasmon, is looked for only where the plasmon lies under 5 eV.", "At 633 nm, by axis, ε is −7.1 + 11i along a, −13 + 8.3i along b and −8.1 + 9.3i along c. Depending on the polarisation, it reflects 60% along a, 76% along b and 64% along c, a contrast of 16 points.", "Between 0.5 and 5 eV, a small sphere of it in water absorbs with its most prominent peak at 4.52 eV, where its cross-section for each volume is 155 μm² per μm³ and ε is −2.3 + 1.6i for the polarisation that absorbs most. The sphere's plasmon needs ε₁ near −3.5 and a small ε₂.", "From 6.29 eV to 6.86 eV, ε₁ is negative for one polarisation and positive for another, and that is the widest of several such stretches. But to count as hyperbolic it has to be larger in size than ε₂ in both, and no such range is 0.05 eV wide. Within that stretch it comes nearest at 6.68 eV, where ε is −0.21 + 1.7i along a, 0.27 + 1.2i along b and 0.24 + 1.1i along c.", "The remaining notes are on the crystal's structure and ground state.", "The crystal lies 40 meV per atom above another structure of this formula, one from the Materials Project in space group P6_3/mmc."]}, "run_times": {"this_property": ["r²SCAN single point with independent-particle optics (8 atoms, 280 k-points, 140-point k-mesh for the optics, 142 bands, k·p interpolation between the k-points): 44 s on 4 vCPUs (AMD EPYC)."]}}